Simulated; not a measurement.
{"title": "On bare CuO(111), one Cu atom takes 2 acac", "sort": "removal by an acid", "process": "A model of a step in thermal atomic layer etching. Materials and reagents are varied systematically, so this pair needn't be a known or workable etch.", "surface": "bare CuO(111). The reacting atom is one of the top Cu atoms, chosen for its low coordination. It starts with 3 O as neighbours.", "notation": "Each energy is that of its equation's right side less the left, so it's negative where energy is released. What isn't in square brackets is a gas. acac is acetylacetonate.", "series": [{"series": "On oxides, a metal atom takes 2 acac", "what_changes": "the surface", "here": "bare CuO(111)"}, {"series": "On bare CuO(111), one Cu atom takes 2 of an anionic ligand", "what_changes": "the ligand", "here": "acac"}, {"series": "On bare CuO(111), one Cu atom takes one acac after another", "what_changes": "their number", "here": 2}, {"series": "On oxides, a metal atom takes as many acac as its valence", "what_changes": "the surface", "here": "bare CuO(111)"}], "method": {"slab": "The slab was cut from the crystal, at r²SCAN+rVV10's lattice, as a stoichiometric and nonpolar one whose ending the learned potential PET-MAD chose. Both its sides were relaxed in r²SCAN+rVV10 before its lowest atoms were held. Its ions start in high spin, in an antiferromagnetic order. The searches for lower electronic states keep that order, and no Hubbard U is used. For this record DFT relaxed all but the 32 held atoms of the slab's 128 (Cu₆₄O₆₄), in a periodic cell of 11.49 by 12.90 Å at 111° (1.39 nm²) that is 27.5 Å high.", "dft": "Plane-wave PAW DFT in our DFT code, with a cutoff of 570 eV (around which the plane waves fade out), a 2×2 mesh of k-points shifted from Γ by 0.5 and 0.5 of a step, Gaussian smearing of 0.02 eV and a dipole correction. Each gas is one molecule in a box, at the same cutoff. Structures were converged on r²SCAN+rVV10's own forces, to 0.03 eV/Å unless a doubt says otherwise, by our optimiser, in which a learned potential only chooses the next point. Each energy is then a single point with a search for lower electronic states, magnetic ones included. The values in HSE06-D3(BJ), rev-vdW-DF2 and RPBE are such single points on r²SCAN+rVV10's structures, and not those methods' own minima or saddles. RPBE has no dispersion term, so can put a state that dispersion binds, as it does a large adsorbed molecule, far too high.", "search": "Each changed surface was searched with the potential PET-MAD-S 1.6, learned from r²SCAN without spin, with D3(BJ) added, in 432 to 816 relaxations from random starts, short hot dynamics, ligands placed anew, hops of anions and hops of protons. The lowest forms were then annealed and ranked again by a second learned potential, for further starts. Only forms in which every ligand is whole and bonded to the reacting atom, and no other metal atom has moved by over 1.6 Å, were counted. Those counts include a deeper search, from new starts and with more moves of anions, for the surface with 1 acac on its Cu atom and 1 H on its O atoms, the surface with 2 acac on its Cu atom and 2 H on its O atoms and the surface without its Cu atom and with 2 H in its place. The vacancy was also searched without the limit on moves, which found nothing over 0.1 eV below the given form. More starts were then made from these states' forms and their relatives' (with other ligands, or more or fewer, on this slab or a like one), and most were first relaxed and ranked with a second learned potential. Such a start led DFT to the given form of [the surface with 2 acac on its Cu atom and 2 H on its O atoms] and [the surface without its Cu atom and with 2 H in its place]. This record's counts and times leave out that ranking, and the starts that weren't kept. Molecules' shapes and spins were searched with the learned potential OrbMol-v2. DFT relaxed the lowest one or few of each, and its own lowest is given. A lower form may exist.", "crystal": "The bulk crystal is CuO in the space group P2_1/c, relaxed in r²SCAN+rVV10, with a 3×6×4 mesh of k-points. It starts as an antiferromagnet, and its largest moment in μB ends at 0.7 in HSE06-D3(BJ), 0.4 in RPBE, 0.3 in rev-vdW-DF2 and 0.6 in r²SCAN+rVV10."}, "known_errors": ["This sort missed our check against whether acetylacetone etches oxide powders continuously, a little or not at all, which tests only an order. Over 9 cases, the energy of an atom's whole removal from one flat face in r²SCAN+rVV10 put 7 of 20 like pairs (35%) in the measured order, where the mark was 75% and chance gives 50%. So these energies alone don't tell which oxides an acid etches. No other acid was tested. Split afterwards, 4 of 6 pairs of one valence were right, but only 3 of the other 14. The likely reason is that these energies lack the entropy of the gas that is used up, and so favour a metal that takes more ligands.", "A search with twice the effort and another seed led DFT to a form of one of the changed surfaces over 0.1 eV lower in 11 of 46 repeated cases (by up to 1.33 eV). Those repeats were made without any deeper search. On halides, slabs with 1.5 to 2.1 times the atoms changed 12 cases' energies by 0.076 eV on average (2.1% of their mean size), and by at most 0.22. VASP, on the same structures and where it found the same total moments, changed 26 cases' energies by 0.035 eV on average (1.3% of their mean size), and by at most 0.18. A finer k-mesh changed 24 cases' energies by 0.007 eV on average (0.2% of their mean size), and by at most 0.08.", "With two or more ligands on the atom, one search alone can miss a far lower form. ", "Molecules and crystals passed our check of the changes between like cases, against measured or tabulated enthalpies, which include the vibrations that these energies lack. r²SCAN+rVV10's mean errors, with their shares of the enthalpies' mean size, were 0.17 eV (5%) for 19 sublimations of halides, 0.10 eV (9%) for 13 gaseous dimers and adducts, 0.31 eV (33%) for 9 gas reactions that each exchange two to four F for Cl (half of it from InF₃ alone) and 0.33 eV (35%) for 4 reactions that form gaseous acetylacetonates. In the first two groups its values mostly lie above the enthalpies. On r²SCAN+rVV10's structures the four shares were 4, 8, 50 and 52% in HSE06-D3(BJ); 11, 10, 39 and 46% in rev-vdW-DF2; 43, 42, 41 and 53% in RPBE; 4, 5, 35 and 24% in ωB97M-V.", "Energies are electronic ones, extrapolated to no smearing, with no zero-point, thermal or entropy terms and no spin–orbit coupling. They hold for this slab and coverage, and the slab's size wasn't varied for this case.", "These are differences between minima. No barrier was calculated, nor any decomposition of the ligands, and each gas is the one written molecule, though some would condense or form larger ones."], "doubts": ["r²SCAN+rVV10 makes CuO's cell 10% shorter along a and 14% longer along b than measured (Crystallography Open Database, 7212242), and the slab has that lattice.", "Some of these results are doubtful; see the notes after them."], "values": [{"quantity": "energy to take up the last ligand from its acid", "definition": "[the surface with 1 acac on its Cu atom and 1 H on its O atoms] + Hacac → [the surface with 2 acac on its Cu atom and 2 H on its O atoms]", "eV": {"r²SCAN+rVV10": -1.38, "HSE06-D3(BJ)": -1.16, "rev-vdW-DF2": -0.8}}, {"quantity": "energy for the atom to leave with its ligands", "definition": "[the surface with 2 acac on its Cu atom and 2 H on its O atoms] → [the surface without its Cu atom and with 2 H in its place] + Cu(acac)₂", "eV": {"r²SCAN+rVV10": 2.9, "HSE06-D3(BJ)": 2.61, "rev-vdW-DF2": 1.92}}, {"quantity": "energy of the whole removal from this site", "definition": "[the starting surface] + 2 Hacac → [the surface without its Cu atom and with 2 H in its place] + Cu(acac)₂", "eV": {"r²SCAN+rVV10": -0.81, "HSE06-D3(BJ)": -0.89}}, {"quantity": "energy of the whole removal from the bulk crystal", "definition": "[one Cu atom's share of the bulk crystal] + 2 Hacac → Cu(acac)₂ + H₂O", "eV": {"r²SCAN+rVV10": 0.19, "HSE06-D3(BJ)": 0.19, "rev-vdW-DF2": 0.2, "RPBE": -0.29}, "agreement": "The 3 methods with dispersion agree on the sign, and span 0.01 eV, or 5% of r²SCAN+rVV10's value. RPBE, without dispersion, has the opposite sign to r²SCAN+rVV10."}], "notes": ["In the search for the surface with 2 acac on its Cu atom and 2 H on its O atoms, the learned potential met a form 0.28 eV below the given one, in which a ligand was no longer bonded to the reacting atom, and which DFT didn't calculate. That form was passed over, so the state may be metastable.", "With 2 acac, 1 of the surface's own O has changed site. That state's energy includes this, on which the methods can differ much.", "In RPBE and rev-vdW-DF2 a slab has next to no gap where r²SCAN+rVV10 gives it one, so those values are less sure.", "rev-vdW-DF2's values are less sure, since the program warned of the starting surface, the surface with 1 acac on its Cu atom and 1 H on its O atoms, the surface with 2 acac on its Cu atom and 2 H on its O atoms and the surface without its Cu atom and with 2 H in its place (changed order, unconfirmed state, lower energy magnetic state).", "In rev-vdW-DF2 the atoms' moments differ much from r²SCAN+rVV10's in the starting surface, the surface with 1 acac on its Cu atom and 1 H on its O atoms, the surface with 2 acac on its Cu atom and 2 H on its O atoms and the surface without its Cu atom and with 2 H in its place.", "RPBE's values are less sure, since the program warned of the starting surface, the surface with 1 acac on its Cu atom and 1 H on its O atoms, the surface with 2 acac on its Cu atom and 2 H on its O atoms and the surface without its Cu atom and with 2 H in its place (changed order, lower energy magnetic state, unconfirmed state).", "In RPBE the atoms' moments differ much from r²SCAN+rVV10's in the starting surface, the surface with 1 acac on its Cu atom and 1 H on its O atoms, the surface with 2 acac on its Cu atom and 2 H on its O atoms and the surface without its Cu atom and with 2 H in its place."], "states": {"about": "All of these are r²SCAN+rVV10's, unless a key names another method. An atom's number is its place in the cell, and a bonded neighbour is any atom within about 1.3 times the sum of the covalent radii. Atoms' moments are Hirshfeld's. A slab's gap and edges are those of the whole thin slab at its k-points, surface states and underside included, so they aren't the material's own. Those points omit Γ, so they can overstate even the slab's gap, and serve only to compare states. Where a molecule has no bound empty level, its LUMO is a state of its box. The dipole is the whole cell's, and is positive where its positive end is on top. Numbers differ from state to state. Positions are those of the reacting atom, its ligands and their bonded neighbours, or of the atoms around a vacancy, with the vacuum along +z.", "each": [{"state": "the starting surface", "formula": "Cu₆₄O₆₄", "bonded_neighbours_Å": {"Cu60": "O120 1.81, O112 1.90, O100 1.93"}, "bonds_that_tie_it_to_the_surface_Å": {"Cu60": [1.81, 1.9, 1.93]}, "bader_charges_e": {"Cu60": 0.99}, "moments_muB": {"cell": 0.0, "Cu60": 0.51, "sizes on the other Cu": "0.51 to 0.57"}, "gap_eV": {"r²SCAN+rVV10": 0.4, "HSE06-D3(BJ)": 2.13}, "band_edges_from_the_vacuum_eV": {"r²SCAN+rVV10": {"highest_filled": -5.41, "lowest_empty": -5.01}, "HSE06-D3(BJ)": {"highest_filled": -6.24, "lowest_empty": -4.11}}, "dipole_e_Å": 0.0}, {"state": "the surface with 1 acac on its Cu atom and 1 H on its O atoms", "formula": "Cu₆₄C₅H₈O₆₆", "other_starts_relaxed_by_dft_lie_higher_by_eV": [0.0, 0.05, 0.12], "bonded_neighbours_Å": {"Cu60": "O112 1.92, O100 1.93, O120 2.00, O130 2.04, O136 2.22", "H129": "O120 0.97"}, "bonds_that_tie_it_to_the_surface_Å": {"Cu60": [1.92, 1.93, 2.0]}, "ligands'_bonds_to_metal_atoms_Å": ["acac: O130–Cu60 2.04, O130–Cu62 2.14, O136–Cu45 2.03, O136–Cu60 2.22"], "rise_from_its_starting_place_Å": 0.08, "bader_charges_e": {"Cu60": 1.15, "O130": -1.22, "O136": -1.22, "sum over the ligands": -0.66}, "moments_muB": {"cell": 0.0, "Cu60": 0.58, "sizes on the other Cu": "0.49 to 0.57"}, "gap_eV": {"r²SCAN+rVV10": 0.37, "HSE06-D3(BJ)": 2.05}, "dipole_e_Å": 0.62}, {"state": "the surface with 2 acac on its Cu atom and 2 H on its O atoms", "formula": "Cu₆₄C₁₀H₁₆O₆₈", "other_starts_relaxed_by_dft_lie_higher_by_eV": [0.28, 0.28, 0.28, 0.38, 0.38, 0.47, 0.47, 0.6], "bonded_neighbours_Å": {"Cu60": "O112 1.92, O100 1.96, O137 2.05, O145 2.15", "H129": "O120 0.97", "H130": "O119 0.97"}, "bonds_that_tie_it_to_the_surface_Å": {"Cu60": [1.92, 1.96]}, "ligands'_bonds_to_metal_atoms_Å": ["acac: O131–Cu36 2.11, O131–Cu62 2.09, O137–Cu60 2.05", "acac: O145–Cu47 2.03, O145–Cu60 2.15, O145–Cu61 2.20, O151–Cu45 2.00, O151–Cu60 2.27"], "rise_from_its_starting_place_Å": 0.32, "bader_charges_e": {"Cu60": 1.11, "O131": -1.21, "O137": -1.23, "O145": -1.21, "O151": -1.23, "sum over the ligands": -1.36}, "moments_muB": {"cell": 0.0, "Cu60": 0.52, "sizes on the other Cu": "0.47 to 0.57"}, "gap_eV": {"r²SCAN+rVV10": 0.28, "HSE06-D3(BJ)": 1.74}, "band_edges_from_the_vacuum_eV": {"r²SCAN+rVV10": {"highest_filled": -3.88, "lowest_empty": -3.59}, "HSE06-D3(BJ)": {"highest_filled": -4.46, "lowest_empty": -2.72}}, "dipole_e_Å": 1.14}, {"state": "Hacac", "formula": "C₅H₈O₂", "bonded_neighbours_Å": {"H1": "O8 1.03"}, "bader_charges_e": {"H1": 0.65, "O8": -1.2}}, {"state": "the surface without its Cu atom and with 2 H in its place", "formula": "Cu₆₃H₂O₆₄", "other_starts_relaxed_by_dft_lie_higher_by_eV": [0.12, 0.29, 0.41], "bonded_neighbours_Å": {"H128": "O119 0.98", "H129": "O111 0.97", "O119": "H128 0.98, Cu47 1.92, Cu60 1.93", "O99": "Cu46 1.88, Cu59 1.90, Cu41 1.91", "O111": "H129 0.97, Cu46 1.97, Cu57 1.98, Cu63 1.99"}, "moments_muB": {"cell": -1.0, "sizes on the other Cu": "0.50 to 0.58"}, "gap_eV": {"r²SCAN+rVV10": 0.39, "HSE06-D3(BJ)": 2.08}, "dipole_e_Å": 0.04}, {"state": "Cu(acac)₂", "formula": "CuC₁₀H₁₄O₄", "bonded_neighbours_Å": {"Cu1": "O16 1.91, O2 1.91, O22 1.91, O8 1.91"}, "bader_charges_e": {"Cu1": 1.21, "O2": -1.18, "O8": -1.18, "O16": -1.18, "O22": -1.18}, "moments_muB": {"molecule": 1.0, "Cu1": 0.62}, "homo_lumo_gap_eV": {"r²SCAN+rVV10": 1.88, "HSE06-D3(BJ)": 4.15}}, {"state": "H₂O", "formula": "H₂O", "bonded_neighbours_Å": {"H1": "O2 0.96"}, "bader_charges_e": {"H1": 0.57, "O2": -1.14}}]}, "notes_on_the_results": {"doubts": ["In the surface with 2 acac on its Cu atom and 2 H on its O atoms the ligands come within 2.5 Å of their periodic images, so its energy is that of a crowded layer."]}, "run_times": ["r²SCAN+rVV10 relaxation in our DFT code, with the learned potential PET-MAD choosing the steps, 22 runs (128 to 158 atoms): 198 to 2,371 s each on 32 vCPUs (AMD EPYC, AMD EPYC 9755, Intel Xeon).", "r²SCAN+rVV10 single point in our DFT code, with a search for lower electronic states, 22 runs (128 to 158 atoms): 399 to 2,459 s each on 32 vCPUs (AMD EPYC, AMD EPYC 9755, Intel Xeon).", "search for low forms with the learned potential PET-MAD and D3(BJ), 8 runs (129 to 158 atoms): 1,378 to 7,528 s each on 16 vCPUs (AMD EPYC, Intel Xeon).", "search for low forms with the learned potential PET-MAD and D3(BJ) (128 atoms): 2,122 s on 32 vCPUs (AMD EPYC).", "rev-vdW-DF2 single point in our DFT code, with a search for lower electronic states, 5 runs (128 to 158 atoms): 1,757 to 7,155 s each on 32 vCPUs (AMD EPYC, AMD EPYC 9755).", "RPBE single point in our DFT code, with a search for lower electronic states, 5 runs (128 to 158 atoms): 2,203 to 6,934 s each on 32 vCPUs (AMD EPYC, AMD EPYC 9755).", "HSE06-D3(BJ) single point in our DFT code, with a search for lower electronic states, 4 runs (128 to 158 atoms): 46 to 67 s each on one H100.", "anneals by molecular dynamics, and relaxations with a learned potential, and not DFT, 4 runs (129 to 158 atoms): 86 to 165 s each on one shared H100.", "HSE06-D3(BJ) single point in our DFT code, with a search for lower electronic states (143 atoms): 46 s on one H200.", "search for a molecule's low forms with the learned potential OrbMol-v2, 3 runs (3 to 29 atoms): 8 to 531 s each on 8 vCPUs (AMD EPYC).", "r²SCAN+rVV10 relaxation of a molecule in our DFT code, with the learned potential OrbMol-v2 choosing the steps, 4 runs (3 to 29 atoms): 14 to 1,410 s each on 16 vCPUs (AMD EPYC).", "r²SCAN+rVV10 single point of a molecule in our DFT code, with a search for lower electronic states, 2 runs (3 to 15 atoms): 32 to 48 s each on 8 vCPUs (AMD EPYC).", "rev-vdW-DF2 single point of a molecule in our DFT code, with a search for lower electronic states, 2 runs (3 to 15 atoms): 18 to 30 s each on 8 vCPUs (AMD EPYC).", "RPBE single point of a molecule in our DFT code, with a search for lower electronic states, 2 runs (3 to 15 atoms): 11 to 18 s each on 8 vCPUs (AMD EPYC).", "HSE06-D3(BJ) single point of a molecule in our DFT code, with a search for lower electronic states, 2 runs (15 to 29 atoms): 13 to 18 s each on one H200.", "ωB97M-V single point of a molecule in our DFT code, with a search for lower electronic states, 2 runs (15 to 29 atoms): 21 to 25 s each on one H200.", "r²SCAN+rVV10 single point of a molecule in our DFT code, with a search for lower electronic states (29 atoms): 98 s on 16 vCPUs (AMD EPYC).", "rev-vdW-DF2 single point of a molecule in our DFT code, with a search for lower electronic states (29 atoms): 56 s on 16 vCPUs (AMD EPYC).", "RPBE single point of a molecule in our DFT code, with a search for lower electronic states (29 atoms): 36 s on 16 vCPUs (AMD EPYC).", "HSE06-D3(BJ) single point of a molecule in our DFT code, with a search for lower electronic states (3 atoms): 20 s on 8 vCPUs (AMD EPYC).", "ωB97M-V single point of a molecule in our DFT code, with a search for lower electronic states (3 atoms): 66 s on 8 vCPUs (AMD EPYC).", "r²SCAN+rVV10 single point of the bulk crystal in our DFT code, with a search for lower electronic states (16 atoms): 14 s on 16 vCPUs (AMD EPYC).", "rev-vdW-DF2 single point of the bulk crystal in our DFT code, with a search for lower electronic states (16 atoms): 15 s on 16 vCPUs (AMD EPYC).", "RPBE single point of the bulk crystal in our DFT code, with a search for lower electronic states (16 atoms): 12 s on 16 vCPUs (AMD EPYC).", "HSE06-D3(BJ) single point of the bulk crystal in our DFT code, with a search for lower electronic states (16 atoms): 17 s on one H200."]}